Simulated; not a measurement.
{"formula": "Ag2CuTaS4", "space_group": "Pmn2_1", "property": "spin–orbit splittings at the band edges", "method": {"name": "r²SCAN with spin–orbit coupling", "program": "dft", "known_error": "In our tests on 11 semiconductors with no atom heavier than tellurium, r²SCAN's split-off energies were typically 5% under the measured ones (in Carrier and Wei, arXiv:cond-mat/0403409), while its gaps are usually too narrow, and its spin splittings have had only one test against measurement (Sakano et al., arXiv:1205.3005)."}, "notes": ["The bands, and so the gap, were made self-consistent with spin–orbit coupling, with no atom moved.", "Coordinates of k are in the reciprocal axes of the conventional cell.", "The remaining notes are on the crystal's structure and ground state.", "r²SCAN puts Cu's and Ag's filled d levels too high, so such a compound's gap is typically 0.6 to 1.1 eV too narrow, and can close."], "values": {"r²SCAN_gap_without_the_coupling_eV": 1.47, "r²SCAN_gap_with_the_coupling_eV": 1.44, "valence_top_at": "near k = (0.04, 0.5, 0)", "conduction_bottom_at": "near k = (0.08, 0, 0.5)", "valence_spin_splitting_meV": 14, "valence_spin_splitting_coefficient_α_eV_Å": 0.21, "conduction_spin_splitting_meV": 0}, "structure": {"cell": {"a": 7.599, "b": 6.883, "c": 6.627}, "sites": [["Ag", "4b", 0.2477, 0.183, 0], ["Cu", "2a", 0, 0.6635, 0.0159], ["Ta", "2a", 0, 0.333, 0.5264], ["S", "2a", 0, 0.3676, 0.1848], ["S", "2a", 0, 0.6333, 0.6731], ["S", "4b", 0.2473, 0.8293, 0.1214]], "relaxed_in": "r²SCAN", "starting_structure": "a calculated one from the Alexandria database"}, "ground_state": {"method": "r²SCAN", "program": "dft", "energy_above_hull_meV_per_atom": 30, "magnetic_order": "none"}, "notes_on_the_results": {"notes": ["Without the coupling, neither edge is a threefold level that lies clear of the other bands, so no split-off energy is given.", "Spins at the valence edge: the band's two branches lie 14 meV apart. The edge lies 0.034 Å⁻¹ from the zone-boundary point k = (0, 0.5, 0), where time reversal makes them meet, and 4.1 meV higher than the band there. Near that point they part by 2αk, with a linear coefficient α of 0.21 eV Å along [1 0 0] and next to nothing across it. The spins keep mostly to one axis, along [0 1 0]. Their component along it makes up 100% of their squared length, with each direction of k weighted by its splitting squared. Rashba's pattern makes up 43% of the spins' squared length, with the same weights.", "Spins at the conduction edge: the band's two branches lie within 1 meV of each other. The edge lies 0.069 Å⁻¹ from the zone-boundary point k = (0, 0, 0.5), where time reversal makes them meet, and 6.9 meV lower than the band there. That is more than the splitting, so the edge has been moved by something else, and no linear coefficient describes it."]}, "run_times": {"this_property": ["r²SCAN+SOC single point with band energies (16 atoms, 36 k-points, with a search for the band edges over many further k-points): 79 s on 16 vCPUs (AMD EPYC)."]}}